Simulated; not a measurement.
{"formula": "MgSb2O4", "space_group": "P4_2/mbc", "property": "point defect", "of": {"defect": "Sb vacancy"}, "method": {"name": "r²SCAN supercell at one k-point, searched from several starting structures in PBEsol, corrected for its size, and set against HSE06's band edges", "program": "VASP 6.6.1, with our DFT code for the band edges and the permittivity, and pydefect 0.10.1 for the correction", "known_error": "This sort of defect wasn't checked systematically, but donors' levels deeper than 0.1 eV were 0.4 eV from measured ones on average, and anion vacancies' 0.6 eV; formation energies were 0.5 eV off for Schottky and Frenkel pairs, nearly all in halides, and a like calculation of neutral oxygen vacancies was 0.8 eV off."}, "notes": ["Charges from +3 to −3 were calculated, in a supercell of 56 atoms whose images lie 10.4 Å apart. There, at one mean-value k-point, away from Γ, VASP relaxed 41 defect structures with PBEsol, and then, with r²SCAN, the best at each charge that the defect held. A relaxation stops, often at its first step in the second functional, once it is predicted to gain under 4 meV more in the first or 8 meV in the second, and that gain is counted. One that runs out of steps may have up to 50 meV left. The size correction (after Kumagai and Oba) uses a static permittivity of 8.3 to 10.5 by axis.", "The band edges are HSE06's, by our DFT code, 3.4 eV apart. Aligned by the mean electrostatic potential, HSE06's valence-band top lies 0.44 eV below r²SCAN's, and its conduction-band bottom 0.18 eV above r²SCAN's, whose gap is 2.81 eV with the supercell's settings. These values leave out spin–orbit coupling, which narrows the ground state's gap by 0.02 eV. Unless it is said below, a deep level stays put while those edges move, so its depth changes by that edge's shift.", "Only the nearest neighbours are listed, so longer bonds may be left out.", "The remaining notes are on the crystal's structure and ground state.", "The gap in r²SCAN is typically 20 to 30% too narrow, by our tests."], "caution": "Some of these results are doubtful; see the notes after them.", "structure": {"cell": {"a": 8.506, "c": 5.957}, "sites": [["Mg", "4d", 0, 0.5, 0.25], ["Sb", "8h", 0.1651, 0.1751, 0], ["O", "8g", 0.1773, 0.6773, 0.25], ["O", "8h", 0.1341, 0.4002, 0]], "relaxed_in": "r²SCAN", "starting_structure": "a calculated one from the Materials Project"}, "values": {"stable_charges": null, "transition_levels": null, "formation_energy_with_fermi_level_at_valence_band_top_eV": null, "formation_energy_with_fermi_level_in_mid_gap_eV": null}, "ground_state": {"method": "r²SCAN", "program": "our DFT code", "energy_above_hull_meV_per_atom": 0, "magnetic_order": "none"}, "notes_on_the_results": {"notes": ["The defect's levels aren't settled, since at a charge of +3 and −1 the whole cell rearranged. Started from the same rearrangement, the perfect supercell gains nothing that matters in PBEsol, so the rearrangement is the defect's own, and reaches too far for this cell.", "The study goes on without counting those runs of the defect, so none of the numbers below is settled. As the Fermi level rises through the gap, the defect's charge goes from +2 to +1, then −2, then −3. (+2/+1) lies 0.61 eV above the valence-band top and 2.82 eV below the conduction-band bottom. (+1/−2) isn't settled: it comes out 0.82 eV above the valence-band top and 2.61 eV below the conduction-band bottom, but would move towards the trapped hole's level by as much as that one is too deep, divided by its change of charge. The crossing (+1/−3) doesn't depend on that, and lies 1.18 eV above the valence-band top. (−2/−3) lies 2.28 eV above the valence-band top and 1.15 eV below the conduction-band bottom: its hole traps itself on and around one Sb (one with 4 O neighbours). That comes from the closed shell's own orbital, counted from the band edge, which avoids the self-interaction that spreads such a carrier. This level moves with that edge, so HSE06's shift is no part of its depth. In our tests a carrier that spreads this far over its neighbours came out 0.2 to 0.3 eV too deep in a cell of the usual size.", "At a charge of −3, its 3 nearest O (at first 1.93 to 2.00 Å away) move by 0.1 to 0.6 Å outwards. At a charge of +1, one O atom nearby moves 2.8 Å, and then has 2 Sb at 1.90 to 2.07 Å, and two O have formed a bond of 1.49 Å. At a charge of +2, with one unpaired electron and 89% of the atoms' spin on two O, one O atom nearby moves 2.8 Å, and then has 2 Sb at 1.91 to 2.07 Å, and two O have formed a bond of 1.34 Å. At a charge of −2 the defect has the trapped hole. 29% of its orbital is on one Sb, with 53% in all on two O nearby. The Sb's 4 bonds to O, of 2.01 to 2.21 Å, shorten by between 0.04 and 0.20 Å.", "Formation energy, not settled: 4.36 eV with the Fermi level in mid-gap (4.72 eV at the valence-band top and −0.21 eV at the conduction-band bottom), under the conditions of growth that favour the defect most, with a chemical potential, counted from the element at 0 K, of −0.52 eV for Sb, in equilibrium with solid Mg₄Sb₂O₉ from Alexandria and solid MgSb₂O₆ from the Materials Project. Under the conditions that favour it least, it costs 0.52 eV more. Where the energy is below zero, the defect would form until it had moved the Fermi level.", "At a charge of −2 the defect can capture an electron from the conduction-band bottom, which frees 1.15 eV. Its luminescence isn't settled, since its levels aren't, so these numbers are only for information. The atoms then move, by 3.1 amu^½ Å in mass-weighted distance, and give 1.05 eV to phonons, so the emission peaks at 0.09 eV. Of that relaxation, 0.45 eV is the correction for the cell's size, mostly for the ions' polarisation beyond it. The motion and its forces are only those within the cell. By the forces that set off that motion, the phonons' mean energy is 55 meV, and so the Huang–Rhys factor is 19. That makes the band 0.56 eV wide at half its height in the cold, and 0.64 eV at 300 K. The two states' parabolas cross 0.00 eV up, which is the classical barrier to capture without light. Any error in HSE06's gap passes into these energies.", "At a charge of +3, +1 and −1 at least one starting structure didn't settle, or rearranged the whole cell, and is left out. At a charge of −1 or above, the vacancy's holes can bond the anions around it in many ways. So further starting structures brought those anions together, or moved one towards the empty site. The most promising new structures, if any, were also relaxed in r²SCAN, and count where it finds them clearly lower. A still lower one isn't ruled out.", "These further numbers aren't settled. States at a charge of +3 and −1 aren't counted, since the whole cell rearranged. If they are counted, then by r²SCAN's own states, at +3, +2, +1, 0, −1, −2 and −3, without the trapped one, (+3/+2) lies 0.33 eV above the valence-band top, (+1/−1) lies 0.62 eV above the valence-band top and (−1/−2) lies 1.61 eV above the valence-band top."]}, "run_times": {"this_property": ["Our DFT code, r²SCAN single point (28 atoms, 24 k-points): 15 s on 4 vCPUs (Intel Xeon Platinum 8175M).", "Our DFT code, HSE06 single point (28 atoms, 36 k-points): 1.9 min on 16 vCPUs (AMD EPYC).", "Our DFT code, r²SCAN single point with band energies (28 atoms, 54 k-points, bands at 4 k-points): 14 s on 4 vCPUs (Intel Xeon 6975P-C).", "Our DFT code, r²SCAN DFPT Γ-point phonons, permittivity and Born charges with their ground state (28 atoms, 54 k-points, further k-points of its own for the field's response): 5.7 min on 4 vCPUs (AMD EPYC 9R45).", "pydefect, finite-size charge corrections, 50 runs: 2 to 5 s each on 4 vCPUs, summing to 2.2 min.", "Its runs, timed or not, include those on the perfect crystal, and any on an element, but not those behind its hull of competing phases."]}}